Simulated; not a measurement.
{"formula": "Ag2SiF6", "space_group": "C2/m", "property": "spin–orbit splittings at the band edges", "method": {"name": "r²SCAN with spin–orbit coupling", "program": "dft", "known_error": "In our tests on 11 semiconductors with no atom heavier than tellurium, r²SCAN's split-off energies were typically 5% under the measured ones (in Carrier and Wei, arXiv:cond-mat/0403409), while its gaps are usually too narrow, and its spin splittings have had only one test against measurement (Sakano et al., arXiv:1205.3005)."}, "notes": ["The bands, and so the gap, were made self-consistent with spin–orbit coupling, with no atom moved.", "The crystal has an inversion, which with time reversal keeps every level twofold, so no band's spins are split.", "Coordinates of k are in the reciprocal axes of the conventional cell.", "The remaining notes are on the crystal's structure and ground state.", "r²SCAN puts Cu's and Ag's filled d levels too high, so such a compound's gap is typically 1 to 2 eV too narrow, and can close."], "values": {"r²SCAN_gap_without_the_coupling_eV": 3.0, "r²SCAN_gap_with_the_coupling_eV": 2.87, "valence_top_at": "zone-boundary point k = (1, 0, 0)", "conduction_bottom_at": "Γ", "valence_spin_splitting_meV": 0, "valence_spin_splitting_coefficient_α_eV_Å": 0, "conduction_spin_splitting_meV": 0, "conduction_spin_splitting_coefficient_α_eV_Å": 0}, "structure": {"cell": {"a": 9.437, "b": 5.348, "c": 5.894, "beta": 128.36}, "sites": [["Ag", "4i", 0.222, 0, 0.7162], ["Si", "2a", 0, 0, 0], ["F", "4i", 0.219, 0, 0.3042], ["F", "8j", 0.048, 0.2238, 0.8531]], "relaxed_in": "r²SCAN", "starting_structure": "a calculated one from the Alexandria database"}, "ground_state": {"method": "r²SCAN", "program": "dft", "energy_above_hull_meV_per_atom": 0, "magnetic_order": "none"}, "notes_on_the_results": {"notes": ["Without the coupling, neither edge is a threefold level that lies clear of the other bands, so no split-off energy is given.", "The remaining notes are on the crystal's structure and ground state.", "The crystal's relaxation began in space group P2_1/c with 18 atoms in the primitive cell, and ended within 0.03 Å of the higher symmetry of space group C2/m."]}, "run_times": {"this_property": ["r²SCAN+SOC single point with band energies (9 atoms, 75 k-points, with a search for the band edges over many further k-points): 11 s on 16 vCPUs (AMD EPYC)."]}}